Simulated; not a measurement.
{"formula": "NiGa2Se4", "space_group": "P-3m1", "property": "infrared spectrum", "method": {"name": "r²SCAN+rVV10, from the harmonic vibrations at Γ and the Born charges, with those charges from Berry phases, and with the electronic permittivity in PBEsol+U (U = 6.2 eV on Ni)", "program": "dft", "known_error": "In our tests of r²SCAN on 200 measured infrared and Raman lines of 41 crystals, half of the frequencies were within 1.6% and nine in ten within 7%, soft ones worst, but no intensity was compared with a measurement; none of those tests was on a magnet."}, "notes": ["By symmetry, the optical modes are 3A1g + 3Eg, seen in Raman spectra alone; and 3A2u + 3Eu, seen in infrared spectra alone.", "Only a few kinds of bond are examined in naming a mode's motion, so it may also stretch others.", "The magnetic order has less symmetry than the atoms, and the modes are averaged over its domains, so any splitting that it causes is left out.", "The lines are at their harmonic, transverse frequencies. Stability away from Γ wasn't calculated. Intensities are areas, averaged over directions and for a mole of the formula as it's written. A relative one has the largest as 100, and is null where symmetry forbids the line. Brackets give the direction of the field that is absorbed. Only the main shares of the kinetic energy are given.", "The remaining notes are on the crystal's structure and ground state.", "Without a U, the gap in r²SCAN+rVV10 of a compound with moments on an open d shell can be several times too narrow.", "r²SCAN+rVV10 can choose the wrong magnetic order, or give one to a crystal that really has none."], "caution": "Some of these results are doubtful; see the notes after them.", "values": {"infrared_active_lines": 6, "strongest_line_cm-1": 206, "its_intensity_km_per_mol": 691, "total_intensity_km_per_mol": 928, "highest_polar_longitudinal_frequency_cm-1": 312, "lines": [{"frequency_cm-1": 36, "symmetry": "Eg", "relative_intensity": null, "raman_active": true, "kinetic_energy": "Se 53%, Ga 47%"}, {"frequency_cm-1": 46, "symmetry": "Eu (⊥ c)", "relative_intensity": 0, "raman_active": false, "kinetic_energy": "Se 59%, Ni 21%, Ga 20%"}, {"frequency_cm-1": 92, "symmetry": "A1g", "relative_intensity": null, "raman_active": true, "kinetic_energy": "Se 70%, Ga 30%"}, {"frequency_cm-1": 129, "symmetry": "Eg", "relative_intensity": null, "raman_active": true, "kinetic_energy": "Se 99%"}, {"frequency_cm-1": 146, "symmetry": "A2u (∥ c)", "relative_intensity": 0, "raman_active": false, "kinetic_energy": "Ni 57%, Se 41%"}, {"frequency_cm-1": 204, "symmetry": "A2u (∥ c)", "relative_intensity": 0, "raman_active": false, "kinetic_energy": "Se 63%, Ni 31%"}, {"frequency_cm-1": 206, "symmetry": "Eu (⊥ c)", "relative_intensity": 100, "raman_active": false, "kinetic_energy": "Ga 52%, Se 47%", "motion": "stretches Ga–Se"}, {"frequency_cm-1": 207, "symmetry": "Eg", "relative_intensity": null, "raman_active": true, "kinetic_energy": "Ga 52%, Se 48%", "motion": "stretches Ga–Se"}, {"frequency_cm-1": 209, "symmetry": "A1g", "relative_intensity": null, "raman_active": true, "kinetic_energy": "Se 90%"}, {"frequency_cm-1": 219, "symmetry": "Eu (⊥ c)", "relative_intensity": 9, "raman_active": false, "kinetic_energy": "Ni 67%, Se 33%"}, {"frequency_cm-1": 301, "symmetry": "A2u (∥ c)", "relative_intensity": 24, "raman_active": false, "kinetic_energy": "Ga 66%, Se 34%", "motion": "stretches Ga–Se"}, {"frequency_cm-1": 316, "symmetry": "A1g", "relative_intensity": null, "raman_active": true, "kinetic_energy": "Ga 60%, Se 40%", "motion": "stretches Ga–Se"}]}, "structure": {"cell": {"a": 3.787, "c": 12.687}, "sites": [["Ni", "1a", 0, 0, 0], ["Ga", "2d", "1/3", "2/3", 0.2818], ["Se", "2d", "1/3", "2/3", 0.0977], ["Se", "2d", "1/3", "2/3", 0.6296]], "relaxed_in": "r²SCAN+rVV10", "starting_structure": "a calculated one, made by putting other elements into a structure from the Materials Project or the Crystallography Open Database and relaxing it with the learned potential PET-OMat"}, "ground_state": {"method": "r²SCAN+rVV10", "program": "dft", "energy_above_hull_meV_per_atom": 0, "magnetic_order": "antiferromagnetic"}, "notes_on_the_results": {"notes": ["HSE06 gave no electronic permittivity. One of its runs stopped before its end. So PBEsol stood in for HSE06, with a U of 6.2 eV on Ni. In our tests PBEsol+U's value was 8 to 34% above HSE06's in seven magnets, and 81% in one with a narrow gap, so it doesn't compare well with another crystal's in HSE06.", "The Born charges, as means over directions and each element's atoms, are 1.15 for Ni, 2.35 for Ga and −1.46 for Se. A line's dipole needn't follow from the mean Born charges, since their principal values run from 0.58 to 1.44 for Ni and from −2.40 to −0.87 for Se.", "The remaining notes are on the crystal's structure and ground state.", "A non-collinear magnetic order, of which none was calculated, is likely to be lower.", "In its magnetic order, a distortion shifts atoms by up to 0.05 Å, which is averaged out in the structure that is given."]}, "run_times": {"this_property": ["r²SCAN+rVV10 finite-difference Γ-point phonons with their ground state (28 atoms, 36 k-points, spin-polarised): 26 min on 16 vCPUs (AMD EPYC).", "r²SCAN+rVV10 single point with Berry-phase polarisation, 43 runs (28 atoms, 90 k-points, spin-polarised): 59 s to 3.8 min each on 16 vCPUs (AMD EPYC), summing to 2.1 h.", "HSE06 single point (28 atoms, 18 k-points, spin-polarised): 2.8 min on 16 vCPUs (AMD EPYC).", "HSE06 DFPT permittivity and Born charges with their ground state, unfinished (28 atoms, 18 k-points, spin-polarised): 10 h on 32 vCPUs (AMD EPYC).", "PBEsol+U single point, 2 runs (28 atoms, spin-polarised): 11 s (18 k-points) and 40 s (72 k-points) on 16 vCPUs (AMD EPYC).", "PBEsol+U single point with band energies, 3 runs (28 atoms, 72 k-points, spin-polarised): from 57 s (bands at 30 k-points) to 1.7 min (bands at 101 k-points) on 16 vCPUs (AMD EPYC), summing to 3.7 min.", "PBEsol+U DFPT permittivity and Born charges with their ground state (28 atoms, 72 k-points, further k-points of its own for the field's response, spin-polarised): 20 min on 16 vCPUs (AMD EPYC).", "Together these used 374 vCPU-hours."]}}